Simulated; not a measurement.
{"formula": "SrAu2Sn2", "space_group": "I4/mmm", "property": "Mössbauer parameters", "of": {"nucleus": "119Sn"}, "method": {"name": "r²SCAN", "program": "dft", "known_error": "In our tests its isomer shifts missed 27 measured ones by 0.12 mm/s on average, and its splittings were typically a quarter off, and too large for tin(II)."}, "notes": ["The parameters are for atoms at rest. Velocities are for the γ ray of 23.87 keV. The splitting has the sign of eQVzz, for the excited level's tabulated quadrupole moment Q of −132 mb (Stone, IAEA, INDC(NDS)-0833, 2021).", "The isomer shift is against CaSnO₃ or SnO₂, from the density at the nucleus by a straight line that is fitted to the measured shifts of 27 sites. How well it ranks similar crystals hasn't been tested.", "Spin–orbit coupling is left out, which can move the gradients at and beside Au and Sn. In our tests it moved some heavy elements' by next to nothing, and Bi's in Bi₂Se₃ by over half."], "caution": "The crystal's structure or ground state is in some doubt; see the notes after the results.", "values": {"sites": {"Sn": {"isomer_shift_mm_per_s": 2.2, "quadrupole_splitting_mm_per_s": 0.92, "Vzz_1e21_V_per_m2": -11.1, "asymmetry": 0, "Vzz_axis": "along c"}}}, "structure": {"cell": {"a": 4.613, "c": 11.92}, "sites": [["Sr", "2a", 0, 0, 0], ["Au", "4e", 0, 0, 0.3859], ["Sn", "4d", 0, 0.5, 0.25]], "relaxed_in": "r²SCAN", "starting_structure": "a calculated one from the Alexandria database"}, "ground_state": {"method": "r²SCAN", "program": "dft", "energy_above_hull_meV_per_atom": 48, "magnetic_order": "none"}, "notes_on_the_results": {"notes": ["By Löwdin's projections, Sn's valence shell holds 1.53 s and 2.78 p electrons, of which the p orbital along the axis of Vzz holds 1.07 electrons, and the two across it 0.85 each on average. These counts move charge from anions to cations, so they compare only between sites with like neighbours, and to about 0.03 electron. In our tests such counts followed large changes of a gradient, but not always those of about 10%. In a few test crystals an s electron was worth about +3.6 mm/s of shift, and a p electron −0.4.", "The remaining notes are on the crystal's structure and ground state.", "The crystal lies 48 meV per atom above another structure of this formula, one from the Materials Project in space group P4/nmm."]}, "run_times": {"this_property": ["r²SCAN single point with electric field gradients, 2 runs (5 atoms): 25 s (1,600 k-points) and 52 s (3,087 k-points) on 4 vCPUs (Intel Xeon).", "r²SCAN single point (5 atoms, 800 k-points): 27 s on 4 vCPUs (Intel Xeon).", "Together these used 6.9 vCPU-minutes."]}}